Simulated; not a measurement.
{"formula": "Y2Si2O7", "space_group": "P2_1/c", "property": "surface energy and band edges", "of": {"face": "(0 1 1)", "termination": "YO, with O at 0.15 Å beneath it as cut"}, "method": {"name": "r²SCAN on a slab, with HSE06 for the band edges that are marked so", "program": "dft", "known_error": "In our tests on ten faces, ionisation energies were on average 0.4 eV off in HSE06 and 0.8 in r²SCAN, and up to 1.1 and 1.7 too low (MgO), and seven faces' affinities 0.3 and 0.4 eV off on average, and up to 0.9 and 1.2; the surface energy is untested."}, "notes": ["The band edges are the crystal's own, and leave out the face's states in the gap.", "The cut breaks 14.0 Y–O (2.25 to 2.33 Å) bonds per nm², for the two new faces together.", "The slab is bare and stoichiometric. A learned potential (PET-OMat) chose its cut and starting positions, from which r²SCAN relaxed it, with its middle held. A reconstruction may have been missed.", "The remaining notes are on the crystal's structure and ground state.", "The gap in r²SCAN is typically 20 to 30% too narrow, by our tests."], "caution": "Some of these results are doubtful; see the notes after them.", "values": {"surface_energy_J_per_m2": 1.3, "ionisation_energy_eV": 6.29, "electron_affinity_eV": 0.67, "ionisation_energy_hse06_eV": 7.05, "electron_affinity_hse06_eV": 0.32, "gap_at_face_eV": 4.73, "filled_surface_states_above_valence_top_eV": 0.43, "empty_surface_states_below_conduction_bottom_eV": 0.46, "tensile_surface_stress_averaged_over_directions_N_per_m": 1.1, "outer_atoms_move_out_from_slab_middle_A": {"Y": -0.2, "O": 0.11}}, "structure": {"cell": {"a": 4.701, "b": 10.852, "c": 5.595, "beta": 96.09}, "sites": [["Y", "4e", 0.388, 0.1507, 0.5927], ["Si", "4e", 0.1405, 0.6118, 0.3566], ["O", "2a", 0, 0, 0], ["O", "4e", 0.1178, 0.2019, 0.2512], ["O", "4e", 0.2946, 0.5513, 0.135], ["O", "4e", 0.3771, 0.6823, 0.5399]], "relaxed_in": "r²SCAN", "starting_structure": "a calculated one from the Materials Project", "slab": {"atoms": 110, "thickness_A": 24.8, "surface_cell": {"a": 4.7, "b": 12.21, "gamma": 92.8}}}, "ground_state": {"method": "r²SCAN", "program": "dft", "energy_above_hull_meV_per_atom": 0, "magnetic_order": "none"}, "notes_on_the_results": {"notes": ["The lowest of the face's empty states lies only 1.13 eV under the vacuum level, and so may reach well outside the face."]}, "run_times": {"this_property": ["The learned potential PET-OMat, first guess at the structure, which DFT may not use (22 atoms): 13 s on 4 vCPUs (AMD EPYC).", "The learned potential PET-OMat, screening and relaxations of candidate slabs, 4 runs: from 1.8 min (at most 128 atoms, 1 face) to 12 min (at most 128 atoms, 14 faces) on 16 vCPUs (AMD EPYC), summing to 23 min.", "r²SCAN relaxation in a fixed cell, 5 runs (cell with vacuum): from 9 s (22 atoms, 12 k-points, 6 steps) to 50 s (110 atoms, 8 k-points, 6 steps) on 16 vCPUs (AMD EPYC), summing to 2.5 min.", "r²SCAN single point, 5 runs (22 atoms): from 12 s (60 k-points) to 26 s (20 k-points, cell with vacuum) on 4 vCPUs (AMD EPYC), summing to 77 s.", "r²SCAN single point, 5 runs (cell with vacuum): from 10 s (66 atoms, 3 k-points) to 37 s (110 atoms, 10 k-points) on 16 vCPUs (AMD EPYC), summing to 1.9 min.", "r²SCAN single point with band energies, 2 runs (cell with vacuum): 66 s (44 atoms, 20 k-points, bands at 38 k-points) and 66 s (110 atoms, 10 k-points, bands at 22 k-points) on 16 vCPUs (AMD EPYC).", "r²SCAN single point with band energies, 2 runs (22 atoms, bands at 1 k-point): 7 s (20 k-points) and 11 s (24 k-points) on 4 vCPUs (AMD EPYC).", "HSE06 single point with band energies (22 atoms, 20 k-points, bands at 3 k-points): 20 s on 16 vCPUs (AMD EPYC).", "HSE06 single point, 2 runs (cell with vacuum): 66 s (22 atoms, 9 k-points) and 7.3 min (66 atoms, 3 k-points) on 16 vCPUs (AMD EPYC).", "Together these used 10 vCPU-hours.", "These runs were for 3 cuts of its faces together."]}}